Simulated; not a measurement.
{"formula": "LaCrO4", "space_group": "P2_1/c", "property": "relaxed structure and formation energy", "method": {"name": "r²SCAN+U (U = 1 eV on Cr)", "program": "dft", "known_error": "On oxides and halides with a U in our tests, it missed measured formation enthalpies by 0.03 eV per atom and volumes by 1% on average. Its competing phases and elements may have used any of our builds. Put on one zero, their energies agreed within 0.13 meV per atom in nine of ten, but about one magnetic run in fifty ended in another state."}, "notes": ["A learned potential took the relaxation's first steps, and DFT finished it. No distortion of lower symmetry was looked for, except any that an order of spins or orbitals brings, so the crystal may be unstable against one.", "The hull is built from a list of measured and predicted phases of these elements, in the same method. Most of those were relaxed by a learned potential and then loosely by DFT, which in a few left the potential's cell as it was.", "The energies of the metals with a U, and of O₂, F₂ and Cl₂, each have a shift that is fitted to measured formation enthalpies.", "A label such as O1 counts that element's sites, in the structure's order.", "The formation energy is relative to double hcp La, Cr's fitted energy and O₂'s fitted energy.", "r²SCAN+U can choose the wrong magnetic order, or give one to a crystal that really has none."], "caution": "Some of these results are doubtful; see the notes after them.", "structure": {"cell": {"a": 6.687, "b": 7.224, "c": 8.348, "beta": 125.25}, "sites": [["La", "4e", 0.1793, 0.1566, 0.2819], ["Cr", "4e", 0.3101, 0.6659, 0.1962], ["O", "4e", 0.1005, 0.661, 0.6081], ["O", "4e", 0.181, 0.0004, 0.7543], ["O", "4e", 0.342, 0.6146, 0.0143], ["O", "4e", 0.3949, 0.2104, 0.1212]], "relaxed_in": "r²SCAN+U (U = 1 eV on Cr)", "before_relaxation": {"source": "a calculated one from the Materials Project", "space_group": "P2_1/c", "cell": {"a": 6.687, "b": 7.222, "c": 8.344, "beta": 125.36}, "sites": [["La", "4e", 0.1789, 0.1561, 0.2806], ["Cr", "4e", 0.3106, 0.6652, 0.1968], ["O", "4e", 0.1013, 0.6603, 0.6085], ["O", "4e", 0.1805, 0.0012, 0.7545], ["O", "4e", 0.3434, 0.6138, 0.015], ["O", "4e", 0.3934, 0.2102, 0.1191]]}}, "values": {"formation_energy_eV_per_atom": -2.789, "energy_above_hull_meV_per_atom": 0, "band_gap_eV": 0.56, "gap_is_direct": false, "least_direct_gap_eV": 0.65, "density_g_per_cm3": 5.14, "volume_Å3_per_atom": 13.72, "magnetic_order": "ferromagnetic", "kind_of_order_is_decided_in_this_method": false, "net_moment_μB_per_formula_unit": 1.0, "dimensions_of_bonding": 3, "is_polar": false, "nearest_neighbours_Å": {"Cr–O": 1.69, "La–O": 2.49}, "neighbours": {"La": "9 O at 2.49 to 2.84 Å [1 more O at 3.32 Å]", "Cr": "4 O (2 at 1.69, 1 at 1.70 and 1 at 1.71 Å) [CrO₄ tetrahedron, angles 100 to 120°]", "O1": "1 Cr at 1.70 Å and 3 La (1 at 2.60, 1 at 2.66 and 1 at 2.84 Å)", "O2": "1 Cr at 1.71 Å and 2 La at 2.49 and 2.52 Å", "O3": "1 Cr at 1.69 Å and 2 La at 2.52 and 2.64 Å", "O4": "1 Cr at 1.69 Å and 2 La at 2.50 and 2.51 Å"}, "shortest_distances_of_other_pairs_Å": {"La–Cr": 3.31}, "lowest_mixture_of_other_formulas": [{"formula": "La2CrO6", "space_group": "C2/c", "share_of_atoms": 0.625, "formation_energy_eV_per_atom": -3.02, "structure_is_from": "the Materials Project"}, {"formula": "La2Cr3O12", "space_group": "Fddd", "share_of_atoms": 0.236, "formation_energy_eV_per_atom": -2.417, "structure_is_by_analogy": true}, {"formula": "Cr2O3", "space_group": "R-3c", "share_of_atoms": 0.139, "formation_energy_eV_per_atom": -2.375, "structure_is_from": "the Materials Project"}], "energy_above_that_mixture_meV_per_atom": -1}, "notes_on_the_results": {"notes": ["Through its 9 O, La shares edges with 6 La and 2 Cr, and corners with 5 Cr. Through its 4 O, Cr shares edges with 2 La, and corners with 5 La.", "Another structure of this formula, one built by analogy with a form of PrCrO₄, in space group I4_1/amd, lies 3 meV per atom above the crystal, which counts as a tie, and its volume is about 9% larger.", "The relaxed crystal is itself among the listed phases, one from the Materials Project, and the Materials Project or the COD lists a sample in its space group.", "The magnetic order is undecided, since the lowest states are too close to rank with confidence.", "Occupations of the d shells' natural orbitals, out of 1 for each spin, with U = 1 eV on Cr: Cr, majority 0.96, 0.44, 0.42, 0.40, 0.39 and minority 0.39, 0.38, 0.36, 0.32, 0.25.", "The electrons with a U may settle in several states, and this is the lowest that a search found in this cell.", "The band gap is indirect, from a point near k = (0.44, 0.39, −0.3) to a point near k = (0.07, 0.37, 0.06). Both edges of the gap belong to the majority spin. The least direct gap within one spin lies at a point near k = (0, 0.33, 0). Here k is in the reciprocal axes of the conventional cell.", "In our tests on oxides of tetravalent or pentavalent Cr, so narrow a gap in r²SCAN with a U was typically a quarter of HSE06's. So it may be several times too narrow, though the only one that we could set against measurement was too wide."]}, "run_times": {"relaxation_and_ground_state": ["The learned potential PET-OMat, first guess at the structure, which DFT may not use (24 atoms): 10 s on 4 vCPUs (Intel Xeon).", "r²SCAN+U single point, 24 runs (spin-polarised): from 12 s (24 atoms, 36 k-points) to 75 s (24 atoms, 126 k-points) on 16 vCPUs (AMD EPYC), summing to 9.8 min.", "r²SCAN+U single point, 3 runs (24 atoms, light settings): from 16 s to 20 s (both of those: 16 k-points, spin-polarised) on 4 vCPUs, summing to 55 s.", "r²SCAN+U search for the lowest filling of the orbitals, 2 runs (24 atoms, 8 k-points, spin-polarised, light settings): 24 s to 2.7 min each on 4 vCPUs (AMD EPYC).", "r²SCAN+U relaxation (24 atoms, 60 k-points, spin-polarised, 6 steps): 25 s on 16 vCPUs (AMD EPYC).", "r²SCAN+U single point with band energies, 2 runs (24 atoms, 126 k-points, spin-polarised): 26 s (bands at 39 k-points) and 49 s (bands at 150 k-points) on 16 vCPUs (AMD EPYC).", "Together these used 3.3 vCPU-hours."]}}